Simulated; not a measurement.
{"formula": "PaSiO4F", "space_group": "C2/m", "property": "effective masses", "method": {"name": "r²SCAN without spin–orbit coupling or phonons, as the bare bands' conductivity masses, averaged over each edge's carriers at 300 K", "program": "The DFT code and BoltzTraP2 26.3.1"}, "notes": ["A carrier's mass is the harmonic mean over directions.", "The distance to the next band is the least at one k-point, among the states within 0.1 eV of the edge.", "A density-of-states mass gives the effective density of states at 300 K, and can lie under the conductivity mass where a band isn't parabolic.", "Values are capped at 50 mₑ. A heavier mass is only rough, and the interpolation's noise can make it far too light.", "In reality an actinide's 5f bands are much changed by spin–orbit coupling and by correlation, which are left out, so the figures for any edge that is made of them are only a rough guide.", "Coordinates of k are in the reciprocal axes of the conventional cell.", "The remaining notes are on the crystal's structure and ground state.", "Few compounds of Pa have been made, so a missing competing phase is likelier than usual.", "Where empty 5f levels set the gap, that in r²SCAN can be far narrower than a hybrid functional's, and we haven't tested it against measurement.", "With spin–orbit coupling a gap in r²SCAN is usually too narrow, so it needn't be nearer the real one than the gap without."], "caution": "Some of these results are doubtful; see the notes after them.", "values": {"electron_mass_mₑ": "over 50", "electron_masses_by_direction_mₑ": {"along b": "over 50", "at 14° from c": "over 50", "at 14° from the normal to the bc plane": "over 50"}, "electron_density_of_states_mass_mₑ": 30, "effective_density_of_conduction_states_at_300_K_per_cm3": 4e+21, "conduction_bottom_at": "near k = (0, 0.15, 0)", "distance_to_the_next_conduction_band_eV": 0.05, "hole_mass_mₑ": 2.3, "hole_masses_by_direction_mₑ": {"at 18° from the normal to the ab plane": 1.2, "at 18° from a": 3.1, "along b": 7.6}, "hole_density_of_states_mass_mₑ": 3.1, "effective_density_of_valence_states_at_300_K_per_cm3": 1.4e+20, "valence_top_at": "near k = (0, 0.15, 0)", "distance_to_the_next_valence_band_eV": 0.11}, "structure": {"cell": {"a": 9.126, "b": 6.883, "c": 6.605, "beta": 107.45}, "sites": [["Pa", "4i", 0.2261, 0, 0.1407], ["Si", "4i", 0.3491, 0, 0.7194], ["O", "4i", 0.2571, 0, 0.4704], ["O", "4i", 0.4674, 0, 0.2406], ["O", "8j", 0.2, 0.3174, 0.1545], ["F", "4i", 0.0208, 0, 0.8281]], "relaxed_in": "r²SCAN", "starting_structure": "a calculated one from the Alexandria database"}, "ground_state": {"method": "r²SCAN", "program": "dft", "energy_above_hull_meV_per_atom": 19, "magnetic_order": "none"}, "notes_on_the_results": {"notes": ["Electrons, whose edge lies at a point near k = (0, 0.15, 0): 61 mₑ along b, 71 at 14° from c and 260 at 14° from the normal to the bc plane, with a harmonic mean of 87. Their density-of-states mass, with all bands and valleys, is 29.6 mₑ. At the edge's own wavevector, the next band lies 0.16 eV higher. Among the states within 0.1 eV of the edge, that vertical distance falls to about 0.05 eV.", "HSE06 puts the conduction bottom at Γ, so the electrons' masses may differ from these.", "HSE06 puts the valence top at Γ, so the holes' masses may differ from these."], "on_the_method": {"known_error": "We have no test on bands as narrow as its electrons', whose masses depend strongly on the functional, and whose real carriers often hop as small polarons."}}, "run_times": {"this_property": ["r²SCAN single point with band energies, 5 runs (14 atoms, 48 k-points): from 6 s (bands at 88 k-points) to 21 s (bands at 320 k-points) on 16 vCPUs (Intel Xeon), summing to 67 s.", "r²SCAN single point with band energies (14 atoms, 48 k-points, bands at 1 k-point): 9 s on 4 vCPUs (Intel Xeon).", "BoltzTraP2, band interpolation and Boltzmann transport (14 atoms, 9 bands, 518 irreducible k-points): 13 s on 4 vCPUs (AMD EPYC).", "Together these used 19 vCPU-minutes."]}}